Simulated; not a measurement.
{"subject": "Diffusion of one Fe adatom on Nb(110)", "series": ["Adatoms on Nb(110), in which the adatom changes", "Fe adatoms on metals' bcc (110) faces, in which the substrate's metal changes"], "substrate": "The cell has Nb₆₄ and one adatom, in 11.41 × 11.41 Å at 109°, and is 22.5 Å high. It was cut from the bcc crystal (a = 3.294 Å in r²SCAN+rVV10), with close-packed rows along x, and its lowest 32 atoms are held. The clean slab was relaxed in each semilocal method, also from one random shake, which found nothing lower by over 0.02 eV. No other reconstruction was tried, whatever the real face does.", "method": {"r²SCAN+rVV10": "Plane-wave PAW in the DFT code, with a cutoff of 510 eV (the middle of a smooth one), 3 × 3 k-points centred on Γ, Gaussian smearing of 0.15 eV extrapolated to zero, and a dipole correction. Spin is collinear, with a free moment. Each site and saddle is converged to 0.03 eV/Å on DFT's own forces, and each saddle's DFT curvature along its path is negative or nearly zero, unless a doubt says otherwise. Forces had an SCF tolerance of 1e-6 eV an atom, which is looser than the default. Each energy had the default, and the program's search for lower electronic states.", "PBEsol": "Converged in the same way at its own lattice constant (-0.7%), with a cutoff of 420 eV. Its points began at r²SCAN+rVV10's, and it had no search of its own for other sites or paths.", "RPBE": "Converged in the same way at its own lattice constant (+1.1%), with a cutoff of 420 eV. Its points began at r²SCAN+rVV10's, and it had no search of its own for other sites or paths.", "search": "The learned potential PET-OMat-S v1.0.0, corrected to this case's 14 r²SCAN+rVV10 points, proposed the structures. From 6 unlike places it found 1 site and traced 2 paths between sites, and 1 exchange with one surface atom, of which DFT followed the lowest if it came within about 0.6 eV of the hops. Every energy here is DFT's, but which sites a saddle joins, and the stability of each point in other directions, rest on that corrected potential. An exchange that DFT didn't follow can still end far below the adatom's lowest site.", "left_out": "The energies have no zero-point or thermal part, and no spin–orbit coupling. The cell is neutral, and the surface has no defects but those named."}, "known_errors": ["Against 87 measured barriers on flat faces, mostly of metals, r²SCAN+rVV10's median error is 26% (0.08 eV), more often too high than too low, which misses our mark of 20%. Between cases that share an adatom or a substrate and differ by over 0.1 eV, it has the right order in 169 of 186 pairs, with a mean error of 47% of the mean difference. The measurements have errors too, and those of different laboratories sometimes differ severalfold. On the 67 that all three have, the median errors are 25% in r²SCAN+rVV10, 26% in PBEsol and 19% in RPBE.", "Against 26 measured adsorption energies of metal atoms, nearly all on metals, r²SCAN+rVV10's median error is 26% (0.53 eV; always guessing the measured median gives 15%), and it binds too strongly in 21. That misses our mark of 10%.", "A harder search from other starts, begun on another potential, was made for 24 random cases of this sort. It changed none of 31 barriers by over 0.03 eV, and 2 more had a value in only one of the searches. Rearranged structures are only met by chance, and it met one over 0.1 eV below the usual search's lowest in 1 of those cases. In one its lowest site was 1.6 eV (20%) higher.", "In 15 random cases on flat metals, two more layers with a finer k-mesh and more vacuum changed barriers by a mean of 0.01 eV (2% of their mean size) and at most 0.03 eV, and adsorption energies by a mean of 0.04 eV (1% or less of their mean size) and at most 0.14 eV. In 1 case the larger cell gave no barrier. In one more the two cells' lowest sites were unlike structures, 2.8 eV apart.", "In 11 random cases on flat metals, a wider cell changed barriers by a mean of 0.01 eV (3% of their mean size) and at most 0.07 eV, and adsorption energies by a mean of 0.04 eV (1% of their mean size) and at most 0.11 eV. In one more the two cells' lowest sites were unlike structures, 1.1 eV apart."], "meanings": "An adsorption energy is from the clean slab and the free atom, and is negative where the atom binds. A barrier for hopping is the highest saddle on the lowest route that was found from the adatom's lowest site to a copy of it, less that site's energy. A structure counts as rearranged, and not as a site, if an atom of the slab has left its place, or if the adatom lies over 2 Å below where it would touch the slab from above (by covalent radii).", "energies_eV": {"barrier for hopping, in the easiest direction": {"r²SCAN+rVV10": 0.286, "PBEsol": 0.379, "RPBE": 0.309}, "adsorption energy": {"r²SCAN+rVV10": -3.863, "PBEsol": -4.589, "RPBE": -3.506}}, "agreement_between_methods": ["The barrier for hopping spans 0.093 eV among these 3 methods, or 29% of their mean size.", "The adsorption energy spans 1.083 eV among these 3 methods, or 27% of their mean size.", "They agree on the sign of each energy that more than one of them gives."], "rates_per_second": {"about": "At 25, 100, 250 and 400 °C, for crossing one copy of that saddle from the site that its barrier counts from, by transition-state theory with no tunnelling or recrossing. Every method takes r²SCAN+rVV10's prefactors, which treat the adatom alone, on a held slab, as a quantum harmonic oscillator. The prefactors haven't been checked against measurements, and an error of 0.1 eV in a barrier changes a rate 49-fold at 25 °C and 5.6-fold at 400 °C.", "hopping, in the easiest direction": {"prefactor": "1.8e12, 1.8e12, 1.8e12, 1.8e12 (from vibrations of 1.5, 4.0 and 5.3 THz at the site, and 3.5 and 5.3 THz across the saddle)", "r²SCAN+rVV10": "2.6e7, 2.4e8, 3.1e9, 1.3e10", "PBEsol": "6.9e5, 1.3e7, 3.9e8, 2.6e9", "RPBE": "1.1e7, 1.2e8, 1.9e9, 8.6e9", "fastest_over_slowest": "37, 18, 7.9, 5"}}, "routes_in_r²SCAN+rVV10": {"barrier for hopping, in the easiest direction": "Routes of this height span the whole plane. On the corrected potential one of them has 1 move, of 2.9 Å, and advances by (2.9, 0.0) Å."}, "sites_and_saddles_in_r²SCAN+rVV10": {"lowest site": {"place": "a long bridge (the lattice's own site)", "nearest_neighbours_A": "2 Nb at 2.48, 2 Nb at 2.87", "height_over_the_clean_slab's_outermost_atom_A": 1.77, "most_displaced_atom_of_the_slab": "Nb, by 0.08 Å", "adatom's_Bader_charge_e": -0.36, "adatom's_Hirshfeld_moment_muB": 2.8, "cell's_moment_muB": 2.23, "change_in_the_work_function_eV": -0.21, "atoms_around_the_adatom_A": "Fe 0.00 0.00 0.00; Nb -0.98 -1.38 -1.80; Nb 0.98 1.39 -1.80; Nb 1.89 -1.34 -1.70; Nb -1.89 1.34 -1.70; Nb 0.00 0.00 -4.03"}, "saddle of the hop": {"energy_over_the_lowest_site_eV": 0.286, "place": "a short bridge", "nearest_neighbours_A": "2 Nb at 2.47", "height_over_the_clean_slab's_outermost_atom_A": 1.89, "most_displaced_atom_of_the_slab": "Nb, by 0.13 Å", "adatom's_Bader_charge_e": -0.29, "adatom's_Hirshfeld_moment_muB": 3.0, "cell's_moment_muB": 2.5, "change_in_the_work_function_eV": -0.25, "adatom's_rough_share_of_the_motion_along_the_path": 0.95, "atoms_around_the_adatom_A": "Fe 0.00 0.00 0.00; Nb 0.51 -1.42 -1.95; Nb -0.51 1.43 -1.95; Nb -2.30 -1.30 -1.79; Nb 2.30 1.30 -1.79; Nb -3.35 1.37 -1.87; Nb 3.36 -1.37 -1.87"}}, "clean_surface": {"work_function_eV": {"r²SCAN+rVV10": 4.67, "PBEsol": 4.6, "RPBE": 4.35}, "top_layer's_d_band_centre_from_the_Fermi_level_eV": {"r²SCAN+rVV10": {"Nb": 0.98}}}, "free_atom": {"moment_muB": {"r²SCAN+rVV10": 4.0, "PBEsol": 4.0, "RPBE": 4.0}}, "notes_on_the_results": {"doubts": ["The methods give the adatom unlike spins at its lowest site, with 2.8 μB in r²SCAN+rVV10, 1.6 μB in PBEsol and 2.3 μB in RPBE."]}, "run_times": ["r²SCAN+rVV10 relaxation of a bulk metal in the DFT code (1 atoms): 10 s on 8 vCPUs (AMD EPYC).", "r²SCAN+rVV10 relaxation of a clean slab (64 atoms): 424 s on 16 vCPUs (AMD EPYC).", "search for sites and paths on the learned potential PET-OMat-S v1.0.0 (65 atoms): 146 s on 8 vCPUs (Intel Xeon).", "r²SCAN+rVV10 single points that steer the search in the DFT code, 4 runs (65 atoms): 17 to 23 s each on one H100.", "search for sites and paths on the learned potential PET-OMat-S v1.0.0, corrected to the DFT points so far, 3 runs (65 atoms): 78 to 143 s each on 8 vCPUs (AMD EPYC, Intel Xeon).", "r²SCAN+rVV10 points that settle a minimum, and its search for lower states, in the DFT code (65 atoms): 87 s on one H100.", "r²SCAN+rVV10 points that settle a saddle, and its search for lower states, in the DFT code (65 atoms): 83 s on one H100.", "r²SCAN+rVV10 single point of a clean slab, with the search for lower states, in the DFT code (64 atoms): 826 s on 16 vCPUs (Intel Xeon 6975P-C).", "r²SCAN+rVV10 states of a free atom in the DFT code (1 atoms): 74 s on 8 vCPUs (AMD EPYC).", "r²SCAN+rVV10 single points for the adatom's vibrations in the DFT code, 2 runs (65 atoms): 43 to 45 s each on one H100.", "PBEsol relaxation of a bulk metal in the DFT code (1 atoms): 8 s on 8 vCPUs (AMD EPYC).", "PBEsol relaxation of a clean slab, 2 runs (64 atoms): 22 to 318 s each on 16 vCPUs (AMD EPYC).", "PBEsol single point of a clean slab, with the search for lower states, in the DFT code (64 atoms): 333 s on 16 vCPUs (AMD EPYC).", "PBEsol states of a free atom in the DFT code (1 atoms): 20 s on 8 vCPUs (AMD EPYC).", "PBEsol points that settle a minimum, and its search for lower states, in the DFT code (65 atoms): 44 s on one H100.", "PBEsol points that settle a saddle, and its search for lower states, in the DFT code (65 atoms): 44 s on one H100.", "RPBE relaxation of a bulk metal in the DFT code (1 atoms): 8 s on 8 vCPUs (AMD EPYC).", "RPBE relaxation of a clean slab, 2 runs (64 atoms): 37 to 348 s each on 16 vCPUs (AMD EPYC).", "RPBE single point of a clean slab, with the search for lower states, in the DFT code (64 atoms): 356 s on 16 vCPUs (AMD EPYC).", "RPBE states of a free atom in the DFT code (1 atoms): 76 s on 8 vCPUs (AMD EPYC).", "RPBE points that settle a minimum, and its search for lower states, in the DFT code (65 atoms): 41 s on one H100.", "RPBE points that settle a saddle, and its search for lower states, in the DFT code (65 atoms): 42 s on one H100."]}